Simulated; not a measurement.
{"material": "amorphous SiO₂/largely crystalline HfO₂ with an oxide layer of 75% Ta and 25% Al", "family": "dipole layers between amorphous silica and largely crystalline hafnia", "design": {"dopant": "Al", "codopant": "Ta", "share": 75}, "added_cations_1e14_per_cm2": {"Al": 1.81, "Ta": 5.44}, "method": "Learned potentials made this structure. NEP89 quenched the two films, and PET-MAD relaxed them, and then, with every mass set to 25 u, melted the middle of the stack at 5000 K, held it at 3200 K for 4.5 ps, cooled it to 1400 K in 9 ps and then to 100 K, and relaxed it. r²SCAN at 500 eV (PAW, Γ point, dipole correction) then relaxed it for up to 12 steps, towards 0.12 eV/Å. Atoms tagged 0 stayed where the potentials put them, and those tagged 2 moved as one body. The undoped stacks' and crystalline oxides' values were calculated beforehand in the DFT code, with the same PAW files. A threshold shift is the vacuum step of a blank, which is the same stack with a layer of HfO₂, less this stack's.", "check_against_measurements": "This method missed its check: for six elements, differences between mean shifts were 0.32 V off, where 0.25 was allowed and predicting no change gives 0.44. That supports a large change's direction, and not its size. The other quantities are unchecked. Measured with Al alone, in other stacks: +40 mV for each 10¹⁴/cm² (Suarez-Segovia et al., IEEE Electron Device Letters), and +0.12 V for 0.56 nm of its oxide (Zheng et al., IEEE Transactions on Electron Devices, 2022).", "limits": "There is no silicon channel, gate metal or fixed charge, and the layer was put at the interface by hand. The potentials have no explicit long-range electrostatics. PET-MAD's energies favour large dipoles more than r²SCAN's do, so it probably exaggerates differences between layers. The slab's free faces can set its gap. The melt's height is fixed by an assumed volume for each oxide, which the added thickness mostly repeats.", "note": "This is one small glass. Its step scatters from glass to glass by 0.6 to 1.2 V, depending on the layer, so only the mean of many is a prediction. A state's shares are as the DFT code divides it among the atoms, and another division would give other shares.", "zero_of_the_shifts": "The blank only adds HfO₂ to HfO₂, which should shift nothing, yet its vacuum step lies 0.26 ± 0.05 V from that of the stack with no layer, for an unknown cause. So the zero of these shifts is unsure by about that much, and those from the blank were mostly more negative than the measured ones.", "threshold_shift_of_all_cells_V": {"mean": 0.017, "standard_error": 0.079, "cells": 126, "mean_from_the_stack_with_no_layer": 0.278}, "r2SCAN": {"vacuum_step_hafnia_less_silica_eV": -1.007, "slab_gap_eV": 3.53, "highest_filled_state_shares": {"O": 0.96, "Si": 0.0, "Hf": 0.04, "Ta": 0.0, "Al": 0.0}, "lowest_empty_state_shares": {"O": 0.38, "Si": 0.01, "Hf": 0.04, "Ta": 0.57, "Al": 0.0}, "threshold_shift_V": -0.02, "largest_force_left_eV_per_angstrom": 0.382, "dopants": {"Al": {"effective_coordination_number": 3.86, "oxygen_bond_angstrom": 1.777, "share_of_its_oxygens_on_Si": 0.5, "share_of_its_oxygens_on_Hf": 0.33}, "Ta": {"effective_coordination_number": 5.07, "oxygen_bond_angstrom": 1.936, "share_of_its_oxygens_on_Si": 0.24, "share_of_its_oxygens_on_Hf": 0.64}}, "Si_O_Si_bridges": 42, "oxygens_on_one_Si": 12, "O_O_bonds": 0}, "structure_from_the_learned_potentials": {"cell_angstrom": [10.5, 10.5, 29.0], "elements": "O Si O Si O O O O O O Si O Si O O O O Si O Si O O O Si O O Si O O O O Si Si Si O O Si O Si O O O O O O O Si Si Si O Si O Si Si O Si O O O O Si O Si Si O O O O O O Si O O Hf O O O O O O O Hf O O Hf O O Hf Hf Hf Hf O O O O O Hf O O O O O Hf O Hf Hf Hf O Hf O Hf Hf O O O Hf O Hf Hf O O O O Hf O O O O O O Hf O O Hf O O Hf O O Hf Hf O O O Ta O Ta O O O Ta O O O Ta O O Ta Ta O O O O O O Al O O O Al", "tags": "10001100010110110101101110011001111100011100111000100111100001000000010011211212221112221112221121211221212112211211211221221222211222112112221111111111111111111111111111", "positions_angstrom": [[1.29, 3.172, 9.985], [8.499, 0.38, 6.255], [6.005, 5.307, 7.847], [9.253, 5.872, 6.79], [8.418, 1.814, 11.245], [7.022, 3.496, 9.628], [2.183, 1.842, 8.036], [8.112, 10.235, 7.698], [0.698, 2.908, 6.115], [5.974, 8.928, 8.979], [9.8, 2.844, 6.962], [10.052, 6.204, 10.362], [0.99, 1.864, 9.115], [5.594, 0.103, 7.229], [2.76, 4.893, 11.349], [7.587, 9.97, 12.236], [1.512, 9.627, 7.704], [7.031, 8.521, 11.788], [10.091, 1.973, 8.299], [9.295, 7.462, 9.677], [4.493, 4.103, 9.709], [7.318, 10.379, 5.243], [6.597, 0.914, 9.609], [4.294, 5.212, 10.895], [7.06, 7.556, 13.118], [7.854, 5.862, 5.958], [1.434, 7.113, 5.941], [10.055, 0.134, 12.245], [3.229, 8.591, 9.559], [1.994, 0.681, 5.675], [9.397, 4.352, 7.329], [0.483, 9.93, 11.067], [8.554, 0.754, 12.485], [1.667, 3.705, 11.44], [0.585, 3.27, 17.055], [5.458, 8.679, 11.394], [5.011, 2.874, 6.04], [5.503, 6.865, 5.74], [4.252, 7.87, 5.748], [7.94, 7.832, 10.554], [1.788, 9.817, 12.088], [0.932, 0.573, 10.037], [9.069, 6.907, 8.053], [4.816, 9.271, 5.032], [10.307, 8.742, 10.146], [4.662, 6.61, 10.147], [0.02, 5.948, 11.883], [2.5, 8.381, 8.096], [2.096, 2.129, 6.431], [8.59, 2.023, 6.233], [4.827, 8.236, 9.95], [5.71, 4.23, 5.459], [5.738, 3.947, 8.723], [5.862, 4.336, 19.386], [0.351, 4.388, 12.047], [6.983, 2.161, 10.572], [0.817, 1.006, 14.81], [1.685, 7.072, 7.56], [0.053, 6.23, 5.822], [9.991, 10.393, 5.949], [1.025, 9.971, 6.174], [7.567, 4.238, 13.499], [6.66, 10.376, 8.41], [6.28, 5.552, 6.246], [3.852, 8.416, 7.214], [5.303, 1.534, 5.158], [3.381, 3.003, 6.006], [5.571, 2.79, 7.585], [1.128, 8.597, 5.346], [8.37, 1.492, 13.904], [5.718, 0.02, 5.605], [2.946, 6.941, 5.255], [8.148, 0.377, 20.191], [9.787, 9.207, 16.654], [6.347, 9.214, 22.148], [8.057, 3.58, 16.276], [10.225, 2.759, 19.754], [6.345, 3.967, 22.15], [5.654, 4.6, 17.743], [8.098, 3.641, 23.961], [8.097, 8.893, 23.961], [4.595, 5.082, 22.443], [4.57, 4.908, 20.214], [1.922, 1.019, 18.699], [9.998, 0.873, 19.646], [9.846, 9.215, 22.145], [1.104, 1.199, 23.908], [8.096, 10.33, 22.435], [2.068, 4.517, 16.264], [2.821, 9.901, 19.471], [7.916, 5.305, 17.22], [9.849, 1.241, 21.954], [4.598, 1.199, 23.907], [2.843, 3.968, 22.15], [5.947, 2.348, 11.78], [5.732, 0.919, 17.528], [4.597, 10.329, 22.436], [0.765, 9.926, 20.348], [1.094, 3.639, 23.968], [5.54, 10.357, 15.33], [2.952, 2.491, 16.264], [6.346, 6.492, 21.958], [2.846, 7.745, 23.54], [6.173, 2.789, 19.544], [2.846, 2.492, 23.535], [10.315, 7.77, 20.124], [9.846, 2.495, 23.536], [2.617, 8.178, 14.618], [4.747, 1.582, 15.725], [1.092, 8.892, 23.962], [1.096, 5.08, 22.443], [0.428, 4.325, 18.891], [9.519, 5.482, 18.302], [2.849, 1.245, 21.948], [9.935, 8.203, 18.259], [3.051, 6.376, 19.707], [4.592, 3.639, 23.964], [6.539, 7.445, 19.784], [1.265, 1.364, 16.842], [9.849, 3.964, 22.149], [8.089, 1.202, 23.905], [4.516, 0.08, 20.322], [1.102, 6.452, 23.912], [1.095, 10.331, 22.435], [6.383, 5.734, 15.305], [2.851, 6.495, 21.956], [2.845, 9.22, 22.153], [9.846, 6.491, 21.958], [8.098, 6.451, 23.914], [1.932, 8.032, 19.409], [6.237, 0.815, 19.598], [6.344, 1.242, 21.949], [4.597, 8.889, 23.961], [6.347, 7.743, 23.54], [1.454, 9.643, 16.676], [9.915, 0.58, 17.593], [9.846, 7.747, 23.537], [3.503, 0.851, 14.185], [1.01, 5.727, 20.317], [6.344, 2.494, 23.533], [8.098, 5.081, 22.441], [4.596, 6.448, 23.918], [6.411, 9.344, 18.839], [10.263, 8.349, 14.858], [7.833, 6.114, 14.059], [3.8, 9.552, 17.726], [5.05, 6.103, 16.595], [1.543, 6.842, 16.462], [9.341, 6.231, 12.94], [5.182, 4.995, 12.221], [2.825, 8.274, 16.547], [3.83, 5.126, 15.583], [6.615, 7.022, 17.698], [2.305, 4.834, 18.282], [1.063, 7.101, 14.407], [3.694, 6.856, 17.778], [2.024, 2.424, 12.391], [6.02, 9.409, 16.899], [1.913, 0.801, 13.341], [8.367, 7.922, 20.362], [1.052, 5.205, 14.689], [8.771, 6.323, 15.657], [4.576, 7.648, 20.13], [7.802, 9.319, 16.389], [1.148, 6.961, 12.475], [5.924, 3.619, 12.94], [7.147, 5.323, 19.638], [4.854, 7.999, 15.981], [5.855, 2.772, 14.572], [7.706, 2.872, 14.744]]}, "structure_after_r2SCAN": {"cell_angstrom": [10.5, 10.5, 29.0], "elements": "O Si O Si O O O O O O Si O Si O O O O Si O Si O O O Si O O Si O O O O Si Si Si O O Si O Si O O O O O O O Si Si Si O Si O Si Si O Si O O O O Si O Si Si O O O O O O Si O O Hf O O O O O O O Hf O O Hf O O Hf Hf Hf Hf O O O O O Hf O O O O O Hf O Hf Hf Hf O Hf O Hf Hf O O O Hf O Hf Hf O O O O Hf O O O O O O Hf O O Hf O O Hf O O Hf Hf O O O Ta O Ta O O O Ta O O O Ta O O Ta Ta O O O O O O Al O O O Al", "tags": "10001100010110110101101110011001111100011100111000100111100001000000010011211212221112221112221121211221212112211211211221221222211222112112221111111111111111111111111111", "positions_angstrom": [[1.343, 3.167, 9.92], [8.499, 0.38, 6.255], [6.005, 5.307, 7.847], [9.253, 5.872, 6.79], [8.424, 1.786, 11.236], [7.029, 3.493, 9.621], [2.183, 1.842, 8.036], [8.112, 10.235, 7.698], [0.698, 2.908, 6.115], [5.953, 8.931, 8.98], [9.8, 2.844, 6.962], [9.854, 6.106, 10.337], [0.989, 1.851, 9.098], [5.594, 0.103, 7.229], [2.78, 4.808, 11.397], [7.583, 9.941, 12.234], [1.512, 9.627, 7.704], [7.01, 8.508, 11.77], [10.091, 1.973, 8.299], [9.233, 7.427, 9.647], [4.496, 4.106, 9.707], [7.318, 10.379, 5.243], [6.604, 0.909, 9.602], [4.293, 5.189, 10.917], [7.078, 7.475, 13.041], [7.854, 5.862, 5.958], [1.434, 7.113, 5.941], [10.063, 0.044, 12.152], [3.222, 8.578, 9.556], [1.994, 0.681, 5.675], [9.397, 4.352, 7.329], [0.467, 9.84, 10.955], [8.586, 0.7, 12.446], [1.666, 3.637, 11.406], [0.4, 3.006, 16.749], [5.437, 8.689, 11.398], [5.011, 2.874, 6.04], [5.503, 6.865, 5.74], [4.252, 7.87, 5.748], [7.9, 7.854, 10.517], [1.791, 9.641, 11.898], [0.889, 0.538, 9.982], [9.069, 6.907, 8.053], [4.816, 9.271, 5.032], [10.296, 8.659, 10.042], [4.644, 6.602, 10.183], [-0.053, 5.81, 11.792], [2.5, 8.381, 8.096], [2.096, 2.129, 6.431], [8.59, 2.023, 6.233], [4.813, 8.227, 9.957], [5.71, 4.23, 5.459], [5.738, 3.947, 8.723], [5.579, 4.099, 19.102], [0.278, 4.257, 11.907], [6.997, 2.152, 10.556], [0.828, 0.696, 14.613], [1.685, 7.072, 7.56], [0.053, 6.23, 5.822], [9.991, 10.393, 5.949], [1.025, 9.971, 6.174], [7.579, 4.12, 13.456], [6.66, 10.376, 8.41], [6.28, 5.552, 6.246], [3.852, 8.416, 7.214], [5.303, 1.534, 5.158], [3.381, 3.003, 6.006], [5.571, 2.79, 7.585], [1.128, 8.597, 5.346], [8.435, 1.408, 13.887], [5.718, 0.02, 5.605], [2.946, 6.941, 5.255], [7.83, 0.097, 19.958], [9.491, 9.109, 16.385], [6.047, 8.964, 21.874], [7.961, 3.468, 16.274], [10.055, 2.43, 19.458], [6.045, 3.718, 21.875], [5.397, 4.364, 17.466], [7.798, 3.392, 23.686], [7.797, 8.643, 23.687], [4.295, 4.832, 22.169], [4.334, 4.769, 19.925], [2.061, 0.705, 18.312], [9.684, 0.556, 19.44], [9.546, 8.966, 21.87], [0.804, 0.949, 23.634], [7.796, 10.081, 22.161], [1.908, 4.219, 15.973], [2.59, 9.517, 19.296], [7.624, 5.194, 17.129], [9.549, 0.991, 21.68], [4.298, 0.949, 23.633], [2.543, 3.719, 21.876], [5.937, 2.31, 11.74], [5.5, 0.663, 17.32], [4.298, 10.08, 22.162], [0.68, 9.966, 20.09], [0.794, 3.39, 23.694], [5.291, 10.101, 15.143], [2.82, 2.276, 15.985], [6.046, 6.242, 21.684], [2.546, 7.496, 23.265], [5.839, 2.558, 19.302], [2.546, 2.243, 23.261], [9.85, 6.986, 19.566], [9.547, 2.245, 23.262], [2.289, 7.983, 14.407], [4.641, 1.395, 15.526], [0.792, 8.643, 23.688], [0.796, 4.83, 22.168], [0.197, 3.966, 18.555], [9.328, 5.405, 18.274], [2.549, 0.996, 21.673], [9.559, 8.143, 17.995], [2.7, 6.114, 19.451], [4.292, 3.39, 23.689], [6.134, 7.251, 19.606], [1.16, 1.079, 16.651], [9.549, 3.715, 21.875], [7.789, 0.953, 23.631], [4.242, -0.164, 20.083], [0.802, 6.202, 23.637], [0.795, 10.082, 22.16], [6.315, 5.548, 15.213], [2.551, 6.246, 21.681], [2.545, 8.97, 21.879], [9.546, 6.241, 21.684], [7.798, 6.201, 23.639], [1.452, 7.676, 19.187], [5.933, 0.581, 19.387], [6.044, 0.992, 21.675], [4.298, 8.639, 23.687], [6.047, 7.493, 23.266], [1.206, 9.374, 16.499], [9.748, 0.428, 17.351], [9.547, 7.498, 23.263], [3.532, 0.734, 13.889], [0.76, 5.267, 20.059], [6.044, 2.244, 23.259], [7.798, 4.831, 22.166], [4.296, 6.199, 23.643], [6.116, 9.103, 18.66], [9.993, 8.213, 14.634], [7.759, 6.008, 14.007], [3.606, 9.159, 17.51], [4.774, 5.87, 16.314], [1.258, 6.59, 16.228], [9.405, 6.107, 13.018], [5.226, 4.964, 12.216], [2.545, 8.022, 16.304], [3.655, 4.873, 15.228], [6.26, 6.844, 17.523], [2.056, 4.541, 18.008], [0.726, 6.864, 14.239], [3.415, 6.532, 17.512], [1.973, 2.331, 12.314], [5.711, 9.131, 16.705], [1.906, 0.63, 13.138], [8.023, 7.522, 20.056], [0.85, 4.937, 14.468], [8.663, 6.196, 15.626], [4.105, 7.562, 19.837], [7.499, 9.065, 16.178], [1.11, 6.81, 12.312], [5.908, 3.547, 12.923], [6.899, 5.053, 19.338], [4.578, 7.717, 15.682], [5.86, 2.619, 14.507], [7.693, 2.76, 14.712]]}, "run_times": ["melt and quench of 2 cells with the learned potential PET-MAD, 64 runs (170 atoms): 2,696 to 5,265 s each on 4 vCPUs (AMD EPYC, Intel Xeon).", "r²SCAN relaxation, 128 runs (170 atoms): 122 to 1,030 s each on 16 vCPUs (AMD EPYC, Intel Xeon).", "HSE06 single point, 4 runs (170 atoms): 577 to 1,175 s each on 16 vCPUs (Intel Xeon)."]}